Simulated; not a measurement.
{"formula": "GdCu2O4", "space_group": "C2/c", "property": "lattice thermal conductivity", "of": {"temperature_K": 300}, "method": {"name": "the phonons' Boltzmann equation with three-phonon, four-phonon and isotope scattering but none by spins, and wave-like tunnelling between branches, on forces from r²SCAN", "program": "The DFT code, phono3py 4.13 and FourPhonon 1.3, with our own scripts for the force constants", "known_error": "In our test of r²SCAN near 300 K on 44 crystals that are bonded in three dimensions, it lay typically 13% above single crystals' measured values and 50% above polycrystals', and one in ten was off by a factor of 2. None of those was a metal or a magnet, or held hydrogen."}, "notes": ["The crystal is taken as perfectly ordered, and any mixing of its elements on one kind of site, as in a solid solution, would usually lower the conductivity, and greatly if their masses differ widely.", "The conductivity is a mean over directions, for the perfect lattice as it is at 0 K, whether or not that survives to this temperature.", "The force constants were fitted to the forces in 100 randomly displaced supercells, with Born charges found by perturbation theory with PBEsol+U, on the crystal as relaxed in that, with a U of 7 eV on Cu.", "The strongest bonds set the cubic forces' share, which says little of a loosely held atom.", "The carriers' medians are weighted by the heat that each mode carries, and that of the free path needn't be the product of the other two. These medians follow whichever modes still carry the heat, so more scattering can raise them.", "Branches are counted from the lowest at each wavevector.", "The phonons' mesh has 630 wavevectors, and a listed mode's share of the heat is that of all its equivalent wavevectors together. The modes nearest Γ also stand for the longer waves that the mesh misses, so their shares, and those of the lowest frequencies, depend on the mesh.", "Tunnelling between branches is in the conductivity, and is left out of the shares of the heat and of the medians.", "The grains' walls are taken to scatter every phonon. The values by axis within one grain have the bulk crystal's tunnelling.", "An element's sites are numbered in the order in which the structure lists them.", "The heat capacity and the diffusivity too are the vibrations' alone.", "Wavevectors q are in the reciprocal axes of the conventional cell.", "The remaining notes are on the crystal's structure and ground state.", "r²SCAN can choose the wrong magnetic order, or give one to a crystal that really has none."], "caution": "The crystal's structure or ground state is in some doubt; see the notes after the results.", "values": {"conductivity_W_per_m_K": 14, "conductivity_by_axis_W_per_m_K": {"a": 14, "b": 15, "c": 14}, "principal_conductivities_W_per_m_K": [13, 14, 15], "isotopically_pure_conductivity_W_per_m_K": 14, "conductivity_in_100_nm_grains_W_per_m_K": 7.5, "conductivity_by_axis_within_one_100_nm_grain_W_per_m_K": {"a": 7.2, "b": 8.3, "c": 7.2}, "frequency_below_which_heat_is_carried_in_100_nm_grains_cm-1": {"50%": 80, "90%": 234}, "percent_of_heat_by_the_lowest_three_branches_in_100_nm_grains": 71, "lattice_thermal_diffusivity_mm2_per_s": 4.9, "isochoric_heat_capacity_MJ_per_m3_K": 2.93, "heat_carriers": {"median_free_path_nm": 93, "median_speed_km_per_s": 2.9, "median_lifetime_ps": 27, "percent_of_heat_capacity_that_carries_half_the_heat": 0.84}, "frequency_below_which_heat_is_carried_cm-1": {"50%": 62, "90%": 145}, "percent_of_heat_by_frequency_cm-1": {"0 to 25": 10, "25 to 50": 27, "50 to 75": 27, "75 to 100": 16, "100 to 125": 7, "125 to 150": 3, "150 to 175": 2, "175 to 200": 1, "200 to 225": 1, "225 to 250": 1, "over 250": 4}, "percent_of_heat_by_branch": {"1": 34, "2": 25, "3": 25, "4": 3, "5": 2, "6": 1, "7 to 42": 11}, "modes_that_carry_the_most_heat": [{"branch": 3, "at": "q = (1/7, 0, 0)", "equivalent_wavevectors": 2, "frequency_cm-1": 46, "speed_km_per_s": 5.5, "lifetime_ps": 60, "percent_of_heat": 2.2}, {"branch": 3, "at": "q = (1/7, 1/5, −1/9)", "equivalent_wavevectors": 4, "frequency_cm-1": 61, "speed_km_per_s": 6.2, "lifetime_ps": 31, "percent_of_heat": 2.1}, {"branch": 3, "at": "q = (0, 1/5, 0)", "equivalent_wavevectors": 2, "frequency_cm-1": 50, "speed_km_per_s": 7.0, "lifetime_ps": 41, "percent_of_heat": 2.1}, {"branch": 1, "at": "q = (1/7, 0, 0)", "equivalent_wavevectors": 2, "frequency_cm-1": 21, "speed_km_per_s": 3.6, "lifetime_ps": 120, "percent_of_heat": 1.8}, {"branch": 3, "at": "q = (1/7, 0, −1/9)", "equivalent_wavevectors": 2, "frequency_cm-1": 41, "speed_km_per_s": 5.8, "lifetime_ps": 54, "percent_of_heat": 1.8}, {"branch": 3, "at": "q = (1/7, 1/5, 0)", "equivalent_wavevectors": 4, "frequency_cm-1": 64, "speed_km_per_s": 5.9, "lifetime_ps": 27, "percent_of_heat": 1.8}, {"branch": 3, "at": "q = (0, 0, 1/9)", "equivalent_wavevectors": 2, "frequency_cm-1": 49, "speed_km_per_s": 5.4, "lifetime_ps": 52, "percent_of_heat": 1.7}, {"branch": 1, "at": "q = (1/7, 0, −1/9)", "equivalent_wavevectors": 2, "frequency_cm-1": 15, "speed_km_per_s": 2.1, "lifetime_ps": 370, "percent_of_heat": 1.7}], "heat_capacity_weighted_anharmonic_linewidth_percent_of_frequency": 0.97, "cubic_forces_at_classical_thermal_displacements_percent_of_harmonic": 17, "four_phonon_percent_of_heat_carrying_phonons_scattering": 3, "tunnelling_percent_of_conductivity": 2}, "structure": {"cell": {"a": 7.926, "b": 9.613, "c": 5.656, "beta": 133.74}, "sites": [["Gd", "4e", 0, 0.3754, 0.25], ["Cu", "4a", 0, 0, 0], ["Cu", "4c", 0.25, 0.25, 0], ["O", "8f", 0.1526, 0.178, 0.1901], ["O", "8f", 0.2145, 0.4244, 0.1019]], "relaxed_in": "r²SCAN", "starting_structure": "a calculated one from the Materials Project"}, "ground_state": {"method": "r²SCAN", "program": "dft", "energy_above_hull_meV_per_atom": 0, "magnetic_order": "antiferromagnetic"}, "notes_on_the_results": {"notes": ["The direction of the lowest principal value lies 18° from the normal to b and c.", "The forces are those of the antiferromagnetic state that was calculated, at 0 K. Its spins then have less symmetry than the crystal, so the fit averages the force constants over their domains, and misses the harmonic forces by 1.2%. Heat that the spins carry is left out, and so is their scattering of phonons. That scattering would lower the lattice's part, above all where the spins are disordered. In our test at 300 K, MnF₂, MnO and MnTe, and NiO and Fe₂O₃ with a U, came out at 0.7 to 1.4 times their measured conductivities, but Cr₂O₃ at 3.4 times.", "The conductivity would be 3% higher without four-phonon scattering, and unchanged in the relaxation-time approximation.", "Our own correction for the longest sound waves, which phono3py's mesh samples poorly, gives 14% of the conductivity.", "Tunnelling isn't calculated again for the mean values without four-phonon scattering, with one isotope of each element and in grains, but is held at 0.28 W/(m K).", "By the fitted force constants, the lowest optical mode at Γ is 141 cm⁻¹, with 99% of its kinetic energy on Gd; and the lowest mode of the waves that double the cell, at q = (1/2, 1/2, 1/2), is 73 cm⁻¹, with 71% of its kinetic energy on Gd, 15% on O and 15% on Cu (15% on Cu1).", "A separate calculation of its harmonic spectrum, by frozen waves, found no imaginary mode at its own wavevectors.", "The remaining notes are on the crystal's structure and ground state.", "Without a U, the gap in r²SCAN of a compound with moments on an open d shell can be several times too narrow."]}, "run_times": {"this_property": ["Drawing of randomly displaced supercells: 3 s on 4 vCPUs (Intel Xeon).", "r²SCAN single point, 104 runs (spin-polarised): from 51 s (42 atoms, 36 k-points) to 5.3 min (70 atoms, 72 k-points) on 16 vCPUs, summing to 3.2 h.", "PBEsol+U single point, 4 runs (14 atoms, spin-polarised): from 15 s (36 k-points, light settings) to 45 s (60 k-points) on 4 vCPUs (AMD EPYC), summing to 1.9 min.", "PBEsol+U single point, 2 runs (14 atoms, spin-polarised): 30 s (256 k-points) and 30 s (245 k-points) on 16 vCPUs (AMD EPYC).", "PBEsol+U search for the lowest filling of the orbitals, 2 runs (14 atoms, 16 k-points, spin-polarised, light settings): 19 to 22 s each on 4 vCPUs (AMD EPYC).", "PBEsol+U relaxation (14 atoms, 5×5×5 k-mesh, spin-polarised, 9 steps): 47 s on 16 vCPUs (AMD EPYC).", "PBEsol+U single point with band energies, 3 runs (14 atoms, 245 k-points, spin-polarised): from 31 s (bands at 52 k-points) to 62 s (bands at 397 k-points) on 16 vCPUs (AMD EPYC), summing to 2.1 min.", "PBEsol+U DFPT permittivity and Born charges with their ground state (14 atoms, 245 k-points, 768-point k-mesh for the field's response in a reduced basis, spin-polarised): 14 min on 32 vCPUs (AMD EPYC).", "phono3py and FourPhonon, phonon Boltzmann transport with three-phonon scattering and randomly sampled four-phonon processes, after a fit of force constants to given forces (14 atoms, 630 three-phonon q-points): 5.2 min on 16 vCPUs (Intel Xeon).", "Together these used 61 vCPU-hours."]}}